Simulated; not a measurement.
{"formula": "GeSi3", "space_group": "P-4m2", "property": "a dopant's or impurity's charge states, levels and formation energy", "of": {"defect": "interstitial Mg"}, "series": ["Guests between the atoms in GeSi3 (P-4m2)", "Mg between the atoms in different crystals"], "results": {"r²SCAN": {"method": {"name": "r²SCAN supercell at one k-point, searched from several starting structures in PBEsol, corrected for its size, and set against HSE06's band edges, with the energies of the states that are stable or nearly so from a larger supercell of 96 atoms at four k-points", "program": "VASP 6.6.1 for the supercells and the alignment of the band edges, and our DFT code for the host's permittivities, gap in HSE06 and competing phases, with our own scripts for the search, the relaxations and the size correction", "known_error": "As it's run here, against 10 measured levels of interstitials (all in Si or Ge), this method was 0.08 eV off on average, or 7% of the gap (18% at worst), where guessing mid-gap is 27% off. Any that it didn't find in the gap (2) count as at its edge. That passed our mark. For impurities of all sorts it missed our pass mark in Ge, since it lacked over a fifth of the levels and it often mistook the change from one guest to another: 29 levels were 24% of the gap off on average, and mostly too high. The tests of the method as it's run here weren't blind: the calculation, and our rules for which values count, were refined after results on those cases had been seen, though nothing was fitted to them. Formation energies were checked only for 8 interstitial 3d metals in Si, and were 0.43 eV (16%) from measured ones on average, and mostly too low.", "formation_energies": "They are VASP's, all shifted by under 0.01 eV, which is our DFT code's difference from it on single points at a charge of +2, each with its own elements. That is because VASP's PAW files here are lighter."}, "values": {"host_band_gap_in_HSE06_eV": 0.92, "stable_charges": [2, 1, 0], "further_charges_may_be_stable": true, "transition_levels": [{"charges": "+2/+1", "rests_on": "a hydrogen-like model with r²SCAN's band mass", "above_valence_band_eV": 0.8, "below_conduction_band_eV": 0.12, "kind": "shallow donor"}, {"charges": "+1/0", "rests_on": "a hydrogen-like model with r²SCAN's band mass", "above_valence_band_eV": 0.9, "below_conduction_band_eV": 0.03, "kind": "shallow donor"}], "formation_energy_with_fermi_level_at_valence_band_top_eV": {"+2": 1.37, "+1": 2.17, "0": 3.07}, "formation_energy_with_fermi_level_in_mid_gap_eV": 2.29, "growth_for_these_energies": {"favours_the_defect": "most", "chemical_potentials_from_elements_at_0_K_eV": {"Mg": -0.53}, "in_equilibrium_with": ["the phases into which the crystal would decompose, in its place", "elemental Ge", "solid Mg₂Ge from the Materials Project"]}}, "bader_charges": {"method": "Bader's partition of r²SCAN's density in our DFT code, on VASP's structures and spins, in units of e. They are usually much smaller than formal charges.", "doubt": "For this defect, or for many in silicon, our DFT code warned of the partition, or left some electrons in basins without a nucleus. So all these charges may be far off.", "by_the_cell's_charge": {"+2": {"guest": 1.64, "nearest_neighbours": [{"element": "Ge", "count": 4, "mean_charge": -0.45, "in_the_perfect_crystal": -0.37}, {"element": "Si", "count": 6, "mean_charge": -0.26, "in_the_perfect_crystal": 0.12}]}}}, "second_code": {"method": "Our DFT code repeated the stable states in r²SCAN as single points on VASP's structures and spins, with its own PAW files and its own energies of the elements. It then searched each for a lower electronic state, with the spin free and the atoms held. The structures, the band edges, any change in a larger supercell and any hydrogen-like estimate are taken from the first calculation, so those aren't checked.", "formation_energy_from_the_elements_in_mid_gap": {"VASP_eV": 1.76, "dft_eV": 1.77, "difference_as_percent": 0.1}, "search_by_charge": {"+2": "It found no state more than 0.05 eV lower."}}}, "HSE06": {"method": {"name": "HSE06 supercell at one k-point, with the atoms relaxed from where r²SCAN left them after a search in PBEsol, and corrected for its size, with r²SCAN's changes of energy in a larger supercell of 96 atoms at four k-points", "program": "Our DFT code, after the semilocal runs in VASP 6.6.1, with our own scripts for the search, the relaxations and the size correction", "known_error": "As it's run here, against 9 measured levels of interstitials (all in Si or Ge), this method was 0.13 eV off on average, or 12% of the gap (28% at worst), where guessing mid-gap is 26% off. Any that it didn't find in the gap (2) count as at its edge. That missed our pass mark, since it lacked over a fifth of the levels. It gave no value for 1 more. For impurities of all sorts it missed our pass mark in Ge, since it lacked over a fifth of the levels and it often mistook the change from one guest to another: 30 levels were 24% of the gap off on average, and mostly too high. The tests of the method as it's run here weren't blind: the calculation, and our rules for which values count, were refined after results on those cases had been seen, though nothing was fitted to them."}, "values": {"host_band_gap_eV": 0.91, "stable_charges": [2, 1, 0], "further_charges_may_be_stable": true, "transition_levels": [{"charges": "+2/+1", "above_valence_band_eV": 0.74, "below_conduction_band_eV": 0.18, "doubt": "One of its states may have a widely spread carrier, so it is less sure"}, {"charges": "+1/0", "above_valence_band_eV": null, "below_conduction_band_eV": null}]}}, "DD-RSH-CAM": {"method": {"name": "DD-RSH-CAM supercell at one k-point, with the atoms relaxed from where r²SCAN left them after a search in PBEsol, and corrected for its size, with r²SCAN's changes of energy in a larger supercell of 96 atoms at four k-points", "program": "Our DFT code, after the semilocal runs in VASP 6.6.1, with our own scripts for the search, the relaxations and the size correction", "known_error": "As it's run here, against 9 measured levels of interstitials (all in Si or Ge), this method was 0.23 eV off on average, or 20% of the gap (54% at worst), and mostly too high, where guessing mid-gap is 26% off. Any that it didn't find in the gap (2) count as at its edge. That missed our pass mark, since it lacked over a fifth of the levels. It gave no value for 1 more. For impurities of all sorts it missed our pass mark in Ge, since it lacked over a fifth of the levels and it often mistook the change from one guest to another: 30 levels were 23% of the gap off on average, and mostly too high. The tests of the method as it's run here weren't blind: the calculation, and our rules for which values count, were refined after results on those cases had been seen, though nothing was fitted to them."}, "values": {"host_band_gap_eV": 0.86, "stable_charges": [2, 1, 0], "further_charges_may_be_stable": true, "transition_levels": [{"charges": "+2/+1", "above_valence_band_eV": 0.63, "below_conduction_band_eV": 0.23, "doubt": "One of its states may have a widely spread carrier, so it is less sure"}, {"charges": "+1/0", "above_valence_band_eV": null, "below_conduction_band_eV": null}]}}}, "agreement": "The functionals r²SCAN, HSE06 and DD-RSH-CAM agree that this defect can turn positive (a donor level), and that it is stable at a charge of +2, +1 and 0. A level counts here however deep it is, and needn't dope the crystal. Further charges may be stable in each. The one level that can be compared is (+2/+1): r²SCAN, HSE06 and DD-RSH-CAM put it 87%, 81% and 73% of the way up their gaps, and differ by 14% of the gap. In r²SCAN it is taken as shallow, with a hydrogen-like model's depth. Levels that aren't settled in HSE06 and DD-RSH-CAM are left out of this comparison, and may differ more. These results aren't independent: the hybrids start from r²SCAN's structures and spins, or from each other's, and try no other charge, and r²SCAN takes HSE06's band edges.", "formation_energy_from_the_elements_in_mid_gap": {"about": "The guest comes from its element at 0 K, and any atom that it replaces returns to its own, so no compound limits their chemical potentials. The Fermi level is in the middle of HSE06's gap, and each method has its own lowest charge there. The elements have r²SCAN's structures and magnetic orders in each method, but for weak moments and moves worth under 0.05 eV, and any change that r²SCAN found in a larger supercell is added in each. Unless it's noted otherwise, the r²SCAN and rev-vdW-DF2 values are VASP's, shifted by our DFT code's difference from it on single points in r²SCAN. The HSE06 value comes from the same code and supercells as its levels, with no dispersion forces. The rev-vdW-DF2 value comes from single points in VASP on r²SCAN's structures and spins, at each charge within 0.5 eV of the lowest in r²SCAN. HSE06's and rev-vdW-DF2's formation energies haven't been checked against measurements.", "r²SCAN": {"program": "VASP, shifted towards our DFT code", "charge": 2, "energy_eV": 1.77}, "HSE06": {"program": "our DFT code", "charge": 2, "energy_eV": 1.83, "by_charge_with_fermi_level_at_valence_band_top_eV": {"+2": 0.92, "+1": 1.65}}, "rev-vdW-DF2": {"program": "VASP, shifted towards our DFT code", "charge": 2, "energy_eV": 1.79}, "agreement": {"on_the_sign": "they agree", "spread_eV": 0.06, "spread_as_percent_of_the_mean_size": 3}}, "explaining_quantities": {"about": "These are for the first supercell, and the charges that came out stable, except those whose energy is only an estimate. Each functional relaxes from the last one's structure, and stops once it's predicted to gain under 8 meV more (16 in r²SCAN, after its first step), so distances may be a few hundredths of an Å off its own minimum, or still the last one's. One k-point can split bonds that should be equal, by as much as 6% for a soft centre in a narrow gap, and so a splitting of that size doesn't show a real distortion. A guest's move off its site may be false too. Orbitals are Kohn–Sham ones at the supercell's one k-point, which misses the band edges, and count from that functional's own valence-band top with no correction for the cell's charge, so they aren't transition levels. The nearest atoms needn't all be bonded.", "host_band_edges_on_r²SCAN's_structure_with_the_mean_potentials_aligned": {"r²SCAN": {"valence_band_top_eV": 0.0, "conduction_band_bottom_eV": 0.57}, "HSE06": {"valence_band_top_eV": -0.23, "conduction_band_bottom_eV": 0.69}}, "host_static_permittivity_in_r²SCAN_principal_values": [12.4, 12.4, 12.4], "r²SCAN": {"moments_and_shares": "within VASP's atomic spheres", "by_charge": {"+2": {"no_atom_moved_in_this_functional": true, "nearest_atoms_Å": {"Si": [2.53, 2.53, 2.54, 2.54, 2.8, 2.8], "Ge": [2.79, 2.79, 2.8, 2.8]}, "largest_move_of_a_host_atom_Å": 0.15, "the_cell's_moment_μB": 0, "highest_filled_orbital": {"eV": -0.35, "percent_on_the_guest": 0}, "lowest_empty_orbital": {"eV": 0.89, "percent_on_the_guest": 10}}}}, "HSE06": {"moments_and_shares": "Hirshfeld's and Voronoi's, in our DFT code", "by_charge": {"+2": {"nearest_atoms_Å": {"Si": [2.52, 2.52, 2.53, 2.53, 2.8, 2.81], "Ge": [2.79, 2.79, 2.8, 2.8]}, "largest_move_of_a_host_atom_Å": 0.13, "the_cell's_moment_μB": 0, "highest_filled_orbital": {"eV": -0.39, "percent_on_the_guest": 1}, "lowest_empty_orbital": {"eV": 1.25, "percent_on_the_guest": 7}}, "+1": {"nearest_atoms_Å": {"Si": [2.52, 2.53, 2.54, 2.54, 2.76, 2.82], "Ge": [2.79, 2.79, 2.8, 2.8]}, "largest_move_of_a_host_atom_Å": 0.15, "the_cell's_moment_μB": 1, "moment_on_the_guest_μB": 0.06, "highest_filled_orbital": {"eV": 0.93, "percent_on_the_guest": 7}, "lowest_empty_orbital": {"eV": 1.31, "percent_on_the_guest": 6}}}}, "DD-RSH-CAM": {"moments_and_shares": "Hirshfeld's and Voronoi's, in our DFT code", "by_charge": {"+2": {"no_atom_moved_in_this_functional": true, "nearest_atoms_Å": {"Si": [2.53, 2.53, 2.54, 2.54, 2.8, 2.8], "Ge": [2.79, 2.79, 2.8, 2.8]}, "largest_move_of_a_host_atom_Å": 0.15, "the_cell's_moment_μB": 0, "highest_filled_orbital": {"eV": -0.37, "percent_on_the_guest": 1}, "lowest_empty_orbital": {"eV": 1.17, "percent_on_the_guest": 7}}, "+1": {"nearest_atoms_Å": {"Si": [2.53, 2.53, 2.54, 2.54, 2.76, 2.81], "Ge": [2.79, 2.79, 2.8, 2.8]}, "largest_move_of_a_host_atom_Å": 0.15, "the_cell's_moment_μB": 1, "moment_on_the_guest_μB": 0.06, "highest_filled_orbital": {"eV": 0.79, "percent_on_the_guest": 7}, "lowest_empty_orbital": {"eV": 1.23, "percent_on_the_guest": 6}}}}}, "structure": {"host": {"relaxed_in": "r²SCAN", "relaxed_by": "our DFT code", "cell": {"a": 3.886, "c": 5.493}, "sites": [["Ge", "1a", 0, 0, 0], ["Si", "1c", 0.5, 0.5, 0.5], ["Si", "2g", 0, 0.5, 0.2549]], "starting_structure": "an ordered model of a disordered alloy, made by putting other elements into a structure from the Materials Project or the Crystallography Open Database and relaxing it with the learned potential PET-OMat"}, "defect_in_r²SCAN": {"supercell_vectors_Å": [[-3.886, -7.771, -5.493], [3.886, -7.771, 5.493], [-7.771, 3.886, 5.493]], "the_16_nearest_atoms_from_the_guest_by_charge_Å": {"+2": [["Si", 0.0, -2.04, -1.5], ["Si", 0.0, 2.04, -1.5], ["Si", -2.06, 0.0, 1.49], ["Si", 2.05, 0.0, 1.5], ["Ge", 1.98, -1.97, 0.0], ["Ge", 1.98, 1.96, -0.01], ["Ge", -1.98, -1.98, 0.0], ["Ge", -1.98, 1.98, 0.0], ["Si", 0.0, 0.0, 2.8], ["Si", 0.0, 0.0, -2.8], ["Si", 0.01, 1.96, 4.09], ["Si", 0.01, -1.96, 4.1], ["Si", -1.97, -0.01, -4.1], ["Si", 1.96, 0.0, -4.11], ["Si", 1.92, 3.89, 1.39], ["Si", 1.93, -3.9, 1.4]]}}}, "notes": {"on all the methods": ["Charges from +2 to 0 were calculated, in a supercell of 48 atoms whose images lie 10.3 Å apart. There, at one mean-value k-point, away from Γ, VASP relaxed 23 defect structures with PBEsol, and then, with r²SCAN, the best at each charge that the defect held. A relaxation stops, often at its first step in the second functional, once it is predicted to gain under 4 meV more in the first or 8 meV in the second (16 after its first step), and that gain is counted. One that runs out of steps may have up to 50 meV left. The size correction (after Kumagai and Oba) uses a static permittivity of 12.4. Of the structures in PBEsol, 12 began from random places, at a charge of +2. Where PBEsol left other forms near the best there, the lowest few were relaxed in r²SCAN too. That stage found no clearly lower state that is counted.", "Only its likeliest places and some random ones were calculated, so a lower one may have been missed.", "A guest that takes a host atom's site, and leaves that atom between the others, can count as this defect too, but the search often misses such forms. The values aren't compared with those of the two as separate defects, which may cost less.", "Only the nearest neighbours are listed, so longer bonds may be left out.", "Every value leaves out spin–orbit coupling, which in r²SCAN narrows the host's gap by 0.04 eV (7%).", "The host was relaxed with its symmetry kept. On a coarser k-mesh that both codes took, VASP's gap with the supercell's PAW files differs from our DFT code's in HSE06 by +0.010 eV (+1.1%), and in DD-RSH-CAM by +0.031 eV (+3.5%).", "DD-RSH-CAM's share of exact exchange comes from the electronic permittivity in r²SCAN, and wasn't made self-consistent. Fitted to the screening in the random-phase approximation on r²SCAN's bands, its inverse range is 1.23 Å⁻¹.", "The search can still miss a lower structure. In 91 settled defects of a random sample, twelve further random starting structures at each charge that they held lowered the least energy at some Fermi level by over 0.1 eV in 11, in r²SCAN's first supercell. The median of those falls was 0.4 eV (17% of the gap), and the largest 1.9 eV. Counting unstable charges too, 27 of 424 states fell by over 0.1 eV. This record's values include no such further random structures.", "To scale any error here, 0.1 eV is 11% of this crystal's gap in HSE06. The tests and other runs of ours that the methods' notes cite mostly used earlier builds of the programs."], "on r²SCAN": ["Aligned by the mean electrostatic potential, HSE06's valence-band top lies 0.23 eV below r²SCAN's, and its conduction-band bottom 0.12 eV above r²SCAN's, whose gap is 0.57 eV with the supercell's settings. Unless it is said below, a deep level stays put while those edges move, so its depth changes by that edge's shift.", "With r²SCAN, VASP also relaxed the states that are stable or nearly so in a larger supercell, of 96 atoms whose images lie 13.5 Å apart, and corrected them likewise. That changed their energies by −0.05 eV at +2. In that cell they and the perfect crystal were last relaxed with four k-points in place of one, which by itself changed their energies by up to 0.01 eV. The results include those changes, while the structures are the first cell's. Any other charge takes the change of the nearest one that was repeated. Counting from the valence-band top, the first cell alone gave (+2/+1) shallow, about 0.12 eV from the conduction-band bottom by a hydrogen-like model; (+1/0) shallow, about 0.029 eV from the conduction-band bottom by a hydrogen-like model.", "The level (+2/+1) is shallow: no deeper state of its electron was found by a search that began in PBEsol, and a hydrogen-like model with a calculated band mass of 0.33 free-electron masses binds it by roughly 0.12 eV. The level (+1/0) is shallow: no deeper state of its electron was found by a search that began in PBEsol, and a hydrogen-like model with a calculated band mass of 0.33 free-electron masses binds it by roughly 0.029 eV.", "At a charge of +2, it has 6 Si at 2.53 to 2.80 Å and 4 Ge at 2.79 Å.", "These energies put the crystal 8 meV per atom above its competing phases of other formulas, which is within the functional's error, so it is taken as level with them, which narrows the chemical potentials' range or fixes them. From its element at 0 K, whatever else that would form, it costs 0.53 eV less.", "No run was made at a negative charge, since the search stops where PBEsol shows no level of the defect's own for more electrons, so such a state isn't ruled out.", "The chemical potentials rest on energies at 0 K in r²SCAN, by our DFT code, of the elements, the host and any competing phases, each relaxed within its symmetry and searched for lower magnetic states in small cells. Those phases were picked from lists of known and predicted crystals by earlier calculations and learned potentials' estimates, so one may have been missed. Unmeasured cells that seem to be only the host with a little of the guest weren't counted."], "on HSE06": ["Our DFT code then relaxed the perfect cell and two of the defect's structures in HSE06, on the same lattice. The perfect cell's atoms hardly moved. The valence-band top and the gap of 0.91 eV are HSE06's by our DFT code for the crystal's own cell, whose atoms were relaxed likewise, but on a k-mesh and with its symmetry kept. That narrowed the gap by 0.01 eV.", "A carrier is widely spread in the hybrid. Such an electron's level is less sure.", "At each structure's end our DFT code searched for a lower electronic state, with the net spin free. The atoms were held in that search, so it can miss a state that is lower only once they have moved. For the states that count it found none more than 0.03 eV lower.", "With r²SCAN, VASP also relaxed the states that are stable or nearly so in a larger supercell, of 96 atoms whose images lie 13.5 Å apart, and corrected them likewise. That changed their energies by −0.05 eV at +2. In that cell they and the perfect crystal were last relaxed with four k-points in place of one, which by itself changed their energies by up to 0.01 eV. HSE06 wasn't run in that cell, and its energies at those charges are given the same changes. Any other charge takes the change of the nearest one that was repeated.", "As the Fermi level rises through the gap, the defect's charge goes from +2 to +1, then 0. (+2/+1) lies 0.74 eV above the valence-band top and 0.18 eV below the conduction-band bottom. (+1/0) isn't settled: at a charge of 0, a further electron may well be held like the one before it, but this method can't show by how much. It isn't known whether the defect can turn negative.", "Counting from the valence-band top, the study from r²SCAN's energies, in HSE06's gap of 0.92 eV on r²SCAN's structure, has (+2/+1) shallow, about 0.12 eV from the conduction-band bottom by a hydrogen-like model; (+1/0) shallow, about 0.029 eV from the conduction-band bottom by a hydrogen-like model.", "At a charge of +2, it has 6 Si at 2.52 to 2.81 Å and 4 Ge at 2.80 Å. At a charge of +1, with one unpaired electron, it has 6 Si at 2.52 to 2.82 Å and 4 Ge at 2.79 Å.", "The defect's own relaxation in HSE06 gained 0.00 eV at +2 and 0.00 eV at +1. At a charge of +1 a carrier has a wide orbital, which in so small a cell gains up to 0.13 eV too much by exchange with itself, so it may be bound that much less.", "The following capture's numbers are only for information, and aren't settled, since a carrier has a wide orbital, which so small a cell confines. At a charge of +1 the defect can capture a hole from the valence-band top, which frees 0.74 eV. The atoms then move, by 0.5 amu^½ Å in mass-weighted distance, and give 0.04 eV to phonons, so the emission peaks at 0.70 eV. They relax too little within the cell for the phonons' energy to be told from noise, but by a classical estimate the band is 0.11 eV wide at half its height at 300 K. As it came, that energy is 47 meV, for a Huang–Rhys factor of 0.9, which is only for information. The two states' parabolas cross 2.9 eV up, which is the classical barrier to capture without light. Any error in HSE06's gap passes into these energies."], "on DD-RSH-CAM": ["Our DFT code then relaxed the perfect cell and two of the defect's structures in DD-RSH-CAM, on the same lattice. The perfect cell's atoms hardly moved. The valence-band top and the gap of 0.86 eV are DD-RSH-CAM's by our DFT code for the crystal's own cell, whose atoms were relaxed likewise, but on a k-mesh and with its symmetry kept. That narrowed the gap by 0.03 eV. DD-RSH-CAM's share of exact exchange falls from 100% at short range to 8% at long range, which is the inverse of the crystal's electronic permittivity, and is half way between at 0.4 Å.", "A carrier is widely spread in the hybrid. Such an electron's level is less sure.", "At each structure's end our DFT code searched for a lower electronic state, with the net spin free. The atoms were held in that search, so it can miss a state that is lower only once they have moved. For the states that count it found none more than 0.03 eV lower.", "With r²SCAN, VASP also relaxed the states that are stable or nearly so in a larger supercell, of 96 atoms whose images lie 13.5 Å apart, and corrected them likewise. That changed their energies by −0.05 eV at +2. In that cell they and the perfect crystal were last relaxed with four k-points in place of one, which by itself changed their energies by up to 0.01 eV. DD-RSH-CAM wasn't run in that cell, and its energies at those charges are given the same changes. Any other charge takes the change of the nearest one that was repeated.", "As the Fermi level rises through the gap, the defect's charge goes from +2 to +1, then 0. (+2/+1) lies 0.63 eV above the valence-band top and 0.23 eV below the conduction-band bottom. (+1/0) isn't settled: at a charge of 0, a further electron may well be held like the one before it, but this method can't show by how much. It isn't known whether the defect can turn negative.", "Counting from the valence-band top, the study from r²SCAN's energies, in HSE06's gap of 0.9 eV, has (+2/+1) shallow, about 0.12 eV from the conduction-band bottom by a hydrogen-like model; (+1/0) shallow, about 0.029 eV from the conduction-band bottom by a hydrogen-like model.", "At a charge of +2, it has 6 Si at 2.53 to 2.80 Å and 4 Ge at 2.79 Å. At a charge of +1, with one unpaired electron, it has 6 Si at 2.53 to 2.81 Å and 4 Ge at 2.79 Å.", "The defect's own relaxation in DD-RSH-CAM gained 0.00 eV at +2 and 0.00 eV at +1. At a charge of +1 a carrier has a wide orbital, which in so small a cell gains up to 0.16 eV too much by exchange with itself, so it may be bound that much less.", "The following capture's numbers are only for information, and aren't settled, since a carrier has a wide orbital, which so small a cell confines. At a charge of +1 the defect can capture a hole from the valence-band top, which frees 0.63 eV. The atoms then move, by 0.6 amu^½ Å in mass-weighted distance, and give 0.05 eV to phonons, so the emission peaks at 0.59 eV. They relax too little within the cell for the phonons' energy to be told from noise, but by a classical estimate the band is 0.11 eV wide at half its height at 300 K. As it came, that energy is 46 meV, for a Huang–Rhys factor of 1.0, which is only for information. The two states' parabolas cross 1.9 eV up, which is the classical barrier to capture without light. Any error in DD-RSH-CAM's gap passes into these energies."]}, "run_times": ["HSE06 single point, with a search for lower states, in our DFT code, 2 runs (48 to 49 atoms): 29 to 114 s each on 8 vCPUs (Intel Xeon).", "HSE06 relaxation, with a search for lower states, in our DFT code, 3 runs (48 to 49 atoms): 33 to 287 s each on 8 vCPUs (AMD EPYC).", "HSE06 band edges of the host in our DFT code (4 atoms): 4 s on 16 vCPUs (AMD EPYC).", "HSE06 relaxation of the host's own cell in our DFT code (4 atoms): 11 s on 8 vCPUs (Intel Xeon).", "HSE06 band edges of the host in our DFT code (4 atoms): 14 s on 8 vCPUs (Intel Xeon).", "DD-RSH-CAM single point, with a search for lower states, in our DFT code, 2 runs (48 to 49 atoms): 43 to 114 s each on 8 vCPUs (Intel Xeon).", "DD-RSH-CAM relaxation, with a search for lower states, in our DFT code, 3 runs (48 to 49 atoms): 73 to 172 s each on 8 vCPUs (AMD EPYC).", "DD-RSH-CAM band edges of the host in our DFT code (4 atoms): 4 s on 16 vCPUs (AMD EPYC).", "DD-RSH-CAM relaxation of the host's own cell in our DFT code (4 atoms): 11 s on 8 vCPUs (AMD EPYC).", "DD-RSH-CAM band edges of the host in our DFT code (4 atoms): 12 s on 8 vCPUs (Intel Xeon).", "HSE06 single point of a reference in our DFT code (2 atoms): 17 s on 8 vCPUs (AMD EPYC).", "r²SCAN single point, with a search for lower states, in our DFT code, 2 runs (48 to 49 atoms): 22 to 86 s each on 8 vCPUs (AMD EPYC, Intel Xeon).", "r²SCAN single point of a reference in our DFT code (2 atoms): 6 s on 8 vCPUs (Intel Xeon)."]}